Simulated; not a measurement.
{"formula": "YbCu", "space_group": "Pnma", "property": "Bader charges", "method": {"name": "r²SCAN, with Bader's analysis of the density", "program": "our DFT code", "known_error": "In our tests on over 100 crystals, our DFT code's and VASP's mean charges of an element differed by 0.01 e in the median, and by about 0.3 e at most, in perchlorates, where our DFT code's match a calculation with all the electrons."}, "notes": ["A Bader charge is not an oxidation state: in a salt it's usually smaller, and in an alloy it also counts how the atoms share the space.", "Our own script averages the atoms' charges, and gives any maximum of the density on a bond between two like atoms of a non-metal or metalloid to those atoms.", "Electrons between the atoms, as in an electride, count as an atom's unless the density has a maximum there.", "The values leave out spin–orbit coupling.", "The remaining notes are on the crystal's structure and ground state.", "r²SCAN binds trivalent Yb too weakly, by about 0.6 eV for each Yb atom beyond its usual error, and divalent YbCl₂ by 0.4, in our tests against measurement. It also puts Yb's filled 4f levels too high, which narrows the gap of a compound of divalent Yb or closes it."], "caution": "The crystal's structure or ground state is in some doubt; see the notes after the results.", "values": {"mean_charges_e": {"Yb": 1.2, "Cu": -1.2}, "mean_basin_volumes_Å3": {"Yb": 19.0, "Cu": 24.0}}, "structure": {"cell": {"a": 7.36, "b": 4.189, "c": 5.586}, "sites": [["Yb", "4c", 0.1798, 0.25, 0.1279], ["Cu", "4c", 0.0323, 0.25, 0.6142]], "relaxed_in": "r²SCAN", "starting_structure": "a measured one from the Crystallography Open Database"}, "ground_state": {"method": "r²SCAN", "program": "our DFT code", "energy_above_hull_meV_per_atom": 0, "magnetic_order": "none"}, "notes_on_the_results": {"notes": ["The remaining notes are on the crystal's structure and ground state.", "Its volume ends 7% smaller than in the measured structure from which it began, which is beyond the usual error.", "Spin–orbit coupling takes the ground state's density of states at the Fermi level from 0.81 to 2.38 per eV per atom. So large a change may come from a sharp peak, and is then unreliable."]}, "run_times": {"this_property": ["Our DFT code, r²SCAN single point with Bader charges (8 atoms, 540 k-points): 45 s on 4 vCPUs (AMD EPYC)."]}}